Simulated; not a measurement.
{"formula": "V6Ge2P", "space_group": "P-62m", "property": "electric field gradients and quadrupole couplings", "method": {"name": "r²SCAN", "program": "dft", "known_error": "In our tests on 74 crystals, none a known magnet or with a U, 83 quadrupole couplings lay typically 10% from the measured ones, but small ones can be far off, and in four salts with nearly degenerate d orbitals Fe's Mössbauer splittings were mostly 1.6 to 3 times too large."}, "notes": ["The gradients are for atoms at rest. Vzz is the tensor's principal value of largest size. A coupling is the size of eQVzz/h, for the isotope's tabulated quadrupole moment Q (Stone, IAEA, INDC(NDS)-0833, 2021). A site's number counts its element's sites in the structure's order.", "The gradients are those of the magnetic state, whose order, uneven filling of the orbitals or slight distortion can give a site a gradient or an asymmetry that the structure's symmetry forbids. Where it makes a site's atoms differ, the largest is given. An NQR line leaves out the hyperfine field of that order, which would split it.", "The remaining notes are on the crystal's structure and ground state.", "r²SCAN can give a metal moments that are too large, or that the real one lacks, and can choose the wrong order."], "caution": "Some of these results are doubtful; see the notes after them.", "structure": {"cell": {"a": 6.698, "c": 3.166}, "sites": [["V", "3f", 0.2545, 0, 0], ["V", "3g", 0.6201, 0, 0.5], ["Ge", "2c", "1/3", "2/3", 0], ["P", "1b", 0, 0, 0.5]], "relaxed_in": "r²SCAN", "starting_structure": "a guess, made by putting other elements into another crystal's structure, and relaxing or resizing it with learned potentials"}, "values": {"sites": {"V1": {"Vzz_1e21_V_per_m2": -1.53, "asymmetry": 0.86, "Vzz_axis": "at right angles to c", "isotope": "51V", "quadrupole_coupling_size_MHz": 1.93, "highest_NQR_line_MHz": 0.381}, "V2": {"Vzz_1e21_V_per_m2": 2.08, "asymmetry": 0.37, "Vzz_axis": "at right angles to c", "isotope": "51V", "quadrupole_coupling_size_MHz": 2.62, "highest_NQR_line_MHz": 0.554}, "Ge": {"Vzz_1e21_V_per_m2": 10.1, "asymmetry": 0.0, "isotope": "73Ge", "quadrupole_coupling_size_MHz": 47.8, "highest_NQR_line_MHz": 7.97}, "P": {"Vzz_1e21_V_per_m2": -1.63, "asymmetry": 0.0}}}, "ground_state": {"method": "r²SCAN", "program": "dft", "energy_above_hull_meV_per_atom": 18, "magnetic_order": "ferrimagnetic"}, "notes_on_the_results": {"notes": ["By Löwdin's projections, V1's d orbitals hold 4.08 electrons, and dxy + dx²−y² − (dxz + dyz)/2 − dz² is −0.01, with z along the axis of Vzz; V2's d orbitals hold 4.01 electrons, and dxy + dx²−y² − (dxz + dyz)/2 − dz² is +0.02, with z along the axis of Vzz. These counts move charge from anions to cations, so they compare only between sites with like neighbours, and to about 0.03 electron. A positive imbalance makes Vzz more positive, but uneven p orbitals, which aren't counted, often outweigh it.", "At Ge and P, a coarser mesh of k-points may change the gradient by up to a quarter, or by 0.04 × 10²¹ V/m² where it is small.", "Where the asymmetry is near 1, Vzz's sign and axis say little."]}, "run_times": {"this_property": ["r²SCAN single point with electric field gradients, 2 runs (9 atoms, spin-polarised): 88 s (2,000 k-points) and 1.8 min (3,744 k-points) on 16 vCPUs (AMD EPYC).", "r²SCAN single point (9 atoms, 1,024 k-points, spin-polarised): 2.6 min on 4 vCPUs (AMD EPYC).", "Together these used 63 vCPU-minutes."]}}